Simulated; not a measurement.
{"formula": "RbNa2TmF6", "space_group": "R3", "property": "point defect", "of": {"defect": "Tm on Na's site", "site": ["Na", "3a", 0, 0, 0.2176]}, "method": {"name": "r²SCAN supercell at one k-point, searched from several starting structures in PBEsol, corrected for its size, and set against HSE06's band edges, with the 4f electrons of Tm held in the core, as many as Tm³⁺ has", "program": "VASP 6.6.1, with our DFT code for the band edges and the permittivity, and pydefect 0.10.1 for the correction", "known_error": "This sort of defect wasn't checked systematically, but donors' levels deeper than 0.1 eV were 0.4 eV from measured ones on average, and anion vacancies' 0.6 eV; any level at which the 4f shell of Tm gains or loses an electron is missing, and so is any charge that needs one; formation energies were 0.5 eV off for Schottky and Frenkel pairs, nearly all in halides, and a like calculation of neutral oxygen vacancies was 0.8 eV off."}, "notes": ["Only the nearest neighbours are listed, so longer bonds may be left out.", "The remaining notes are on the crystal's structure and ground state.", "Tm is calculated as trivalent, with its 4f electrons held in the core, so their moment and levels are left out. Its PAW file is pslibrary's, regenerated with an added f projector that was set by agreement with VASP.", "Tm's empty 4f level may really lie below the conduction band, and narrow the gap.", "The gap in r²SCAN is usually too narrow, unless a real 4f level lies inside it."], "caution": "Some of these results are doubtful; see the notes after them.", "structure": {"cell": {"a": 5.939, "c": 15.835}, "sites": [["Rb", "3a", 0, 0, 0], ["Na", "3a", 0, 0, 0.2176], ["Na", "3a", 0, 0, 0.7309], ["Tm", "3a", 0, 0, 0.5267], ["F", "9b", 0.0112, 0.3436, 0.1335], ["F", "9b", 0.1182, 0.7482, 0.2845]], "relaxed_in": "r²SCAN", "starting_structure": "a calculated one from the Alexandria database"}, "values": {"stable_charges": null, "transition_levels": null, "formation_energy_with_fermi_level_at_valence_band_top_eV": null, "formation_energy_with_fermi_level_in_mid_gap_eV": null}, "ground_state": {"method": "r²SCAN", "program": "our DFT code", "energy_above_hull_meV_per_atom": 58, "magnetic_order_without_4f_moments": "none"}, "notes_on_the_results": {"notes": ["Charges from +2 to −2 were calculated, in a supercell of 60 atoms whose images lie 10.5 Å apart. There, at one mean-value k-point, away from Γ, VASP relaxed 23 defect structures with PBEsol, and then, with r²SCAN, the best at each charge that the defect held. A relaxation stops, often at its first step in the second functional, once it is predicted to gain under 4 meV more in the first or 8 meV in the second, and that gain is counted. One that runs out of steps may have up to 50 meV left. The size correction (after Kumagai and Oba) uses a static permittivity of 4.9 to 5.9 by axis. Of two sites it is on the one that is lowest at a charge of +2, by 0.21 eV in PBEsol. Its other charges were started only there, and on another site its levels may differ.", "The band edges are HSE06's, by our DFT code, 8.5 eV apart. Aligned by the mean electrostatic potential, HSE06's valence-band top lies 1.05 eV below r²SCAN's, and its conduction-band bottom 0.28 eV above r²SCAN's, whose gap is 7.19 eV with the supercell's settings. The 4f electrons of Tm are held in the core, so any band edge, level or trapping that they would bring is left out. Unless it is said below, a deep level stays put while those edges move, so its depth changes by that edge's shift.", "The defect's levels aren't settled, since at a charge of −2 the whole cell rearranged. Started from the same rearrangement, the perfect supercell gains nothing that matters in PBEsol, so the rearrangement is the defect's own, and reaches too far for this cell.", "The study goes on without counting those runs of the defect, so none of the numbers below is settled. As the Fermi level rises through the gap, the defect's charge goes from +2 to +1, then 0. (+2/+1) lies 5.91 eV above the valence-band top and 2.62 eV below the conduction-band bottom: its electron traps itself on a pair of Tm that were 3.54 Å apart. That comes from the closed shell's own orbital, counted from the band edge, which avoids the self-interaction that spreads such a carrier. This level moves with that edge, so HSE06's shift is no part of its depth. (+1/0) isn't settled: it comes out 8.04 eV above the valence-band top and 0.49 eV below the conduction-band bottom, but would move towards the trapped electron's level by as much as that one is too deep. The crossing (+2/0) doesn't depend on that, and lies 6.97 eV above the valence-band top.", "At a charge of +2, it has 6 F at 2.10 to 2.18 Å, where Na had 6 F at 2.21 to 2.41 Å. At a charge of 0, it has 6 F at 2.15 to 2.28 Å, where Na had 6 F at 2.21 to 2.41 Å, and one F atom has moved 2.6 Å off its site. At a charge of +1 the defect has the trapped electron. It is shared by two Tm, which close from 3.54 to 3.25 Å and hold 47% and 32% of its orbital.", "Formation energy, not settled: −3.66 eV with the Fermi level in mid-gap (−12.19 eV at the valence-band top and 1.76 eV at the conduction-band bottom), under the conditions of growth that favour the defect most, with chemical potentials, counted from the elements at 0 K, of −0.75 eV for Tm and 0.00 eV for Na, in equilibrium with elemental Na, solid NaF from the Materials Project and solid NaTmF₄ (structure by analogy). Under the conditions that favour it least, it costs 9.63 eV more. Where the energy is below zero, the defect would form until it had moved the Fermi level. These energies put the crystal 58 meV per atom above its competing phases of other formulas, so it is taken as level with them, which narrows the chemical potentials' range or fixes them.", "At a charge of +1 the defect can capture a hole from the valence-band top, which frees 5.91 eV. Its luminescence isn't settled, since its levels aren't, so these numbers are only for information. The atoms then move, by 7.0 amu^½ Å in mass-weighted distance, and give 2.30 eV to phonons, so the emission peaks at 3.61 eV. Of that relaxation, 0.64 eV is the correction for the cell's size, mostly for the ions' polarisation beyond it. The motion and its forces are only those within the cell. By the forces that set off that motion, the phonons' mean energy is 33 meV, and so the Huang–Rhys factor is 70. That makes the band 0.65 eV wide at half its height in the cold, and 0.86 eV at 300 K. The two states' parabolas cross 1.4 eV up, which is the classical barrier to capture without light. Any error in HSE06's gap passes into these energies.", "At a charge of −2 at least one starting structure didn't settle, or rearranged the whole cell, and is left out.", "These further numbers aren't settled. Another state at a charge of −2 isn't counted, since the whole cell rearranged. If it is counted, then by r²SCAN's own states, at +2, +1, 0, −1 and −2, without the trapped one, the uncounted state at a charge of −2 misses being stable by 0.64 eV."]}, "run_times": {"this_property": ["Our DFT code, r²SCAN single point (10 atoms, 4×4×4 k-mesh): 9 s on 4 vCPUs (Intel Xeon).", "Our DFT code, HSE06 single point with band energies (10 atoms, 50 k-points, bands at 1 k-point): 34 s on 16 vCPUs (Intel Xeon).", "Our DFT code, r²SCAN single point with band energies (10 atoms, 5×5×5 k-mesh, bands at 4 k-points): 14 s on 4 vCPUs (Intel Xeon).", "Our DFT code, r²SCAN DFPT Γ-point phonons, permittivity and Born charges with their ground state (10 atoms, 4×4×4 k-mesh): 2.7 min on 16 vCPUs (Intel Xeon).", "pydefect, finite-size charge corrections, 30 runs: 2 to 3 s each on 4 vCPUs (Intel Xeon), summing to 66 s.", "Its runs, timed or not, include those on the perfect crystal, and any on an element, but not those behind its hull of competing phases."]}}